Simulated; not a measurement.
{"material": "amorphous Hf₀.₆Al₀.₄O₁.₃₁N₀.₃₃ on 4H-SiC", "family": "amorphous insulators on GaN and silicon carbide", "design": {"channel": "4H-SiC", "host": "Hf", "guest": "Al", "share": 0.4, "nitrogen": 0.2}, "what": "one periodic stack of amorphous Hf₀.₆Al₀.₄O₁.₃₁N₀.₃₃ and 4H-SiC(0001), with two interfaces", "formula": "Al16Hf24C120H24N16O60Si120", "method": "Quenched from the melt with the learned potential PET-MAD, and partly relaxed in r²SCAN with the channel's inner planes held. The barriers use this stack's line-up, HSE06 edges for the channel, and dielectric-dependent PBE0 edges for the vibrating glass. The channel is two mirrored halves, whose backs are capped with hydrogen and face each other across a gap.", "check_against_measurements": {"summary": "Barriers for holes were compared with 18 photoemission values from three groups, mostly of simple oxides on GaN. A change of insulator within one group's values was 0.63 eV off, against 1.03 eV for predicting no change, but among the metal oxides alone it was hardly better than predicting no change. Barriers for electrons failed the same check (1.6 eV off, no better than no change), and oxynitrides, the interface's own dipole and the other properties are unchecked.", "properties": {"barrier for holes": {"bar": "missed, with an error in a change of 0.63 eV, where 0.5 was allowed and predicting no change gives 1.03", "least_change_taken_as_resolved": "0.65 eV"}}, "failed": {"barrier for electrons": "an error in a change of 1.63 eV, against a bar of 0.50 and 1.60 for predicting no change"}}, "known_limit": "Against 12 measured cases on GaN and SiC, ten of this method's conduction edges were within about 0.8 eV, as often high as low. MgO's was about 3 eV too low, and that of an oxide of Al and Ti 1.5 eV too high. So a change in the barrier for electrons between insulators was no better than predicting none.", "caveats": ["By our own rule, a cell is partly crystallised if its cations' strongest Bragg peak is over half a perfect crystal's. Glassy ones have 0.15 to 0.4 of it, and some lie between.", "The hybrid's gaps of these glasses can miss those of real films by about 2 eV either way. Silica's is 9.9 eV against a measured 8.9 (Afanas'ev and Stesmans, 2000), and MgO's barriers on GaN are 2.3 eV for holes and 0.1 for electrons, against a measured 1.2 and 2.8 (Supardan and colleagues, 2019)."], "against_photoemission": "This very pair wasn't compared. In the check's Al₂Hf₂O₇ on 4H-SiC, the insulator's conduction edge over the channel's valence edge is 0.24 eV below one group's measured value, and the barrier for holes is 1.01 eV above one group's measured value. Nitrogen moves the valence edge, and this design may miss by another amount.", "quench_ps": 13.8, "partly_crystallised": false, "strongest_bragg_peak_of_the_cations": 0.391, "barriers_ev": {"electrons": 0.539, "holes": 1.39}, "r2scan_gap_at_one_k_point_ev": 2.89, "largest_force_left_ev_angstrom": 0.313, "structure_from_learned_potential": {"lattice_angstrom": [[9.228, 5.328, 0.0], [-9.228, 5.328, 0.0], [0.0, 0.0, 43.315]], "sites_fractional": [["Si", 0.0031, 0.5096, 0.6332], ["Si", 0.1728, 0.8419, 0.6345], ["Si", 0.0032, 0.002, 0.6329], ["Si", 0.1747, 0.3406, 0.6315], ["Si", 0.3367, 0.6705, 0.6316], ["Si", 0.3406, 0.1715, 0.6333], ["Si", 0.4979, 0.5011, 0.6331], ["Si", 0.6673, 0.8361, 0.6311], ["Si", 0.5091, 0.0034, 0.6337], ["Si", 0.6713, 0.3393, 0.6331], ["Si", 0.8308, 0.6684, 0.632], ["Si", 0.8402, 0.1697, 0.6332], ["C", 0.1691, 0.673, 0.6183], ["C", 0.3402, 0.0053, 0.6193], ["C", 0.1714, 0.1698, 0.6188], ["C", 0.3368, 0.5033, 0.617], ["C", 0.5026, 0.8368, 0.6172], ["C", 0.5038, 0.3377, 0.6187], ["C", 0.6644, 0.6674, 0.6181], ["C", 0.8371, 0.0029, 0.6179], ["C", 0.6739, 0.173, 0.6191], ["C", 0.8354, 0.5037, 0.6181], ["C", 0.0019, 0.8353, 0.6192], ["C", 0.0047, 0.3393, 0.6198], ["Si", 0.1667, 0.668, 0.5748], ["Si", 0.3346, 0.0007, 0.5752], ["Si", 0.1676, 0.1669, 0.5747], ["Si", 0.3341, 0.5005, 0.574], ["Si", 0.5002, 0.8341, 0.5742], ["Si", 0.5005, 0.334, 0.5747], ["Si", 0.6656, 0.6664, 0.5744], ["Si", 0.8339, 0.0006, 0.5744], ["Si", 0.6679, 0.1677, 0.575], ["Si", 0.8338, 0.5005, 0.5745], ["Si", 0.0004, 0.8335, 0.575], ["Si", 0.0005, 0.3345, 0.5749], ["C", 0.1667, 0.5, 0.5601], ["C", 0.3333, 0.8333, 0.5601], ["C", 0.1667, 1.0, 0.5601], ["C", 0.3333, 0.3333, 0.5601], ["C", 0.5, 0.6667, 0.5601], ["C", 0.5, 0.1667, 0.5601], ["C", 0.6667, 0.5, 0.5601], ["C", 0.8333, 0.8333, 0.5601], ["C", 0.6667, 1.0, 0.5601], ["C", 0.8333, 0.3333, 0.5601], ["C", 0.0, 0.6667, 0.5601], ["C", 0.0, 0.1667, 0.5601], ["Si", 0.1667, 0.5, 0.5164], ["Si", 0.3333, 0.8333, 0.5164], ["Si", 0.1667, 1.0, 0.5164], ["Si", 0.3333, 0.3333, 0.5164], ["Si", 0.5, 0.6667, 0.5164], ["Si", 0.5, 0.1667, 0.5164], ["Si", 0.6667, 0.5, 0.5164], ["Si", 0.8333, 0.8333, 0.5164], ["Si", 0.6667, 1.0, 0.5164], ["Si", 0.8333, 0.3333, 0.5164], ["Si", 0.0, 0.6667, 0.5164], ["Si", 0.0, 0.1667, 0.5164], ["C", 0.1667, 0.6667, 0.5019], ["C", 0.3333, 0.0, 0.5019], ["C", 0.1667, 0.1667, 0.5019], ["C", 0.3333, 0.5, 0.5019], ["C", 0.5, 0.8333, 0.5019], ["C", 0.5, 0.3333, 0.5019], ["C", 0.6667, 0.6667, 0.5019], ["C", 0.8333, 0.0, 0.5019], ["C", 0.6667, 0.1667, 0.5019], ["C", 0.8333, 0.5, 0.5019], ["C", 0.0, 0.8333, 0.5019], ["C", 0.0, 0.3333, 0.5019], ["Si", 0.1667, 0.6667, 0.4583], ["Si", 0.3333, 0.0, 0.4583], ["Si", 0.1667, 0.1667, 0.4583], ["Si", 0.3333, 0.5, 0.4583], ["Si", 0.5, 0.8333, 0.4583], ["Si", 0.5, 0.3333, 0.4583], ["Si", 0.6667, 0.6667, 0.4583], ["Si", 0.8333, 0.0, 0.4583], ["Si", 0.6667, 0.1667, 0.4583], ["Si", 0.8333, 0.5, 0.4583], ["Si", 0.0, 0.8333, 0.4583], ["Si", 0.0, 0.3333, 0.4583], ["C", 1.0, 0.5, 0.4439], ["C", 0.1667, 0.8333, 0.4439], ["C", 0.0, 0.0, 0.4439], ["C", 0.1667, 0.3333, 0.4439], ["C", 0.3333, 0.6667, 0.4439], ["C", 0.3333, 0.1667, 0.4439], ["C", 0.5, 0.5, 0.4439], ["C", 0.6667, 0.8333, 0.4439], ["C", 0.5, 1.0, 0.4439], ["C", 0.6667, 0.3333, 0.4439], ["C", 0.8333, 0.6667, 0.4439], ["C", 0.8333, 0.1667, 0.4439], ["Si", 1.0, 0.5, 0.4002], ["Si", 0.1667, 0.8333, 0.4002], ["Si", 0.0, 0.0, 0.4002], ["Si", 0.1667, 0.3333, 0.4002], ["Si", 0.3333, 0.6667, 0.4002], ["Si", 0.3333, 0.1667, 0.4002], ["Si", 0.5, 0.5, 0.4002], ["Si", 0.6667, 0.8333, 0.4002], ["Si", 0.5, 1.0, 0.4002], ["Si", 0.6667, 0.3333, 0.4002], ["Si", 0.8333, 0.6667, 0.4002], ["Si", 0.8333, 0.1667, 0.4002], ["C", 0.1667, 0.6667, 0.3856], ["C", 0.3333, 0.0, 0.3856], ["C", 0.1667, 0.1667, 0.3856], ["C", 0.3333, 0.5, 0.3856], ["C", 0.5, 0.8333, 0.3856], ["C", 0.5, 0.3333, 0.3856], ["C", 0.6667, 0.6667, 0.3856], ["C", 0.8333, 0.0, 0.3856], ["C", 0.6667, 0.1667, 0.3856], ["C", 0.8333, 0.5, 0.3856], ["C", 0.0, 0.8333, 0.3856], ["C", 0.0, 0.3333, 0.3856], ["H", 0.1667, 0.6667, 0.3609], ["H", 0.3333, 0.0, 0.3609], ["H", 0.1667, 0.1667, 0.3609], ["H", 0.3333, 0.5, 0.3609], ["H", 0.5, 0.8333, 0.3609], ["H", 0.5, 0.3333, 0.3609], ["H", 0.6667, 0.6667, 0.3609], ["H", 0.8333, 0.0, 0.3609], ["H", 0.6667, 0.1667, 0.3609], ["H", 0.8333, 0.5, 0.3609], ["H", 0.0, 0.8333, 0.3609], ["H", 0.0, 0.3333, 0.3609], ["Si", 0.9962, 0.4991, 0.9986], ["Si", 0.1618, 0.8295, 0.998], ["Si", 0.0006, 0.0043, 0.002], ["Si", 0.1634, 0.3327, 0.9989], ["Si", 0.3261, 0.6627, 0.9975], ["Si", 0.3314, 0.1677, 0.0024], ["Si", 0.4964, 0.5041, 0.999], ["Si", 0.6637, 0.833, 0.9992], ["Si", 0.4986, 0.9994, 0.0004], ["Si", 0.6624, 0.3315, 0.9993], ["Si", 0.8257, 0.6663, 0.9992], ["Si", 0.8304, 0.1653, 0.0022], ["C", 0.1621, 0.6649, 0.0137], ["C", 0.3309, 0.9982, 0.0138], ["C", 0.1662, 0.169, 0.0157], ["C", 0.3294, 0.4993, 0.0141], ["C", 0.4962, 0.8317, 0.0132], ["C", 0.4986, 0.3363, 0.0143], ["C", 0.6626, 0.6677, 0.0144], ["C", 0.8304, 0.998, 0.015], ["C", 0.663, 0.1658, 0.0152], ["C", 0.8303, 0.4998, 0.0133], ["C", 0.9966, 0.8328, 0.0139], ["C", 0.9978, 0.3344, 0.0141], ["Si", 0.1656, 0.6659, 0.0574], ["Si", 0.3328, 0.999, 0.058], ["Si", 0.1669, 0.1676, 0.0588], ["Si", 0.3326, 0.5, 0.0576], ["Si", 0.4991, 0.8327, 0.0576], ["Si", 0.5, 0.3345, 0.0581], ["Si", 0.6659, 0.6669, 0.058], ["Si", 0.8325, 0.999, 0.0585], ["Si", 0.6657, 0.1666, 0.0584], ["Si", 0.8333, 0.5002, 0.0575], ["Si", 0.9994, 0.8327, 0.0578], ["Si", 0.0003, 0.3346, 0.058], ["C", 0.1667, 0.5, 0.0725], ["C", 0.3333, 0.8333, 0.0725], ["C", 0.1667, 1.0, 0.0725], ["C", 0.3333, 0.3333, 0.0725], ["C", 0.5, 0.6667, 0.0725], ["C", 0.5, 0.1667, 0.0725], ["C", 0.6667, 0.5, 0.0725], ["C", 0.8333, 0.8333, 0.0725], ["C", 0.6667, 1.0, 0.0725], ["C", 0.8333, 0.3333, 0.0725], ["C", 0.0, 0.6667, 0.0725], ["C", 0.0, 0.1667, 0.0725], ["Si", 0.1667, 0.5, 0.1163], ["Si", 0.3333, 0.8333, 0.1163], ["Si", 0.1667, 1.0, 0.1163], ["Si", 0.3333, 0.3333, 0.1163], ["Si", 0.5, 0.6667, 0.1163], ["Si", 0.5, 0.1667, 0.1163], ["Si", 0.6667, 0.5, 0.1163], ["Si", 0.8333, 0.8333, 0.1163], ["Si", 0.6667, 1.0, 0.1163], ["Si", 0.8333, 0.3333, 0.1163], ["Si", 0.0, 0.6667, 0.1163], ["Si", 0.0, 0.1667, 0.1163], ["C", 0.1667, 0.6667, 0.1308], ["C", 0.3333, 0.0, 0.1308], ["C", 0.1667, 0.1667, 0.1308], ["C", 0.3333, 0.5, 0.1308], ["C", 0.5, 0.8333, 0.1308], ["C", 0.5, 0.3333, 0.1308], ["C", 0.6667, 0.6667, 0.1308], ["C", 0.8333, 0.0, 0.1308], ["C", 0.6667, 0.1667, 0.1308], ["C", 0.8333, 0.5, 0.1308], ["C", 0.0, 0.8333, 0.1308], ["C", 0.0, 0.3333, 0.1308], ["Si", 0.1667, 0.6667, 0.1744], ["Si", 0.3333, 0.0, 0.1744], ["Si", 0.1667, 0.1667, 0.1744], ["Si", 0.3333, 0.5, 0.1744], ["Si", 0.5, 0.8333, 0.1744], ["Si", 0.5, 0.3333, 0.1744], ["Si", 0.6667, 0.6667, 0.1744], ["Si", 0.8333, 0.0, 0.1744], ["Si", 0.6667, 0.1667, 0.1744], ["Si", 0.8333, 0.5, 0.1744], ["Si", 0.0, 0.8333, 0.1744], ["Si", 0.0, 0.3333, 0.1744], ["C", 1.0, 0.5, 0.1888], ["C", 0.1667, 0.8333, 0.1888], ["C", 0.0, 0.0, 0.1888], ["C", 0.1667, 0.3333, 0.1888], ["C", 0.3333, 0.6667, 0.1888], ["C", 0.3333, 0.1667, 0.1888], ["C", 0.5, 0.5, 0.1888], ["C", 0.6667, 0.8333, 0.1888], ["C", 0.5, 1.0, 0.1888], ["C", 0.6667, 0.3333, 0.1888], ["C", 0.8333, 0.6667, 0.1888], ["C", 0.8333, 0.1667, 0.1888], ["Si", 1.0, 0.5, 0.2325], ["Si", 0.1667, 0.8333, 0.2325], ["Si", 0.0, 0.0, 0.2325], ["Si", 0.1667, 0.3333, 0.2325], ["Si", 0.3333, 0.6667, 0.2325], ["Si", 0.3333, 0.1667, 0.2325], ["Si", 0.5, 0.5, 0.2325], ["Si", 0.6667, 0.8333, 0.2325], ["Si", 0.5, 1.0, 0.2325], ["Si", 0.6667, 0.3333, 0.2325], ["Si", 0.8333, 0.6667, 0.2325], ["Si", 0.8333, 0.1667, 0.2325], ["C", 0.1667, 0.6667, 0.2471], ["C", 0.3333, 0.0, 0.2471], ["C", 0.1667, 0.1667, 0.2471], ["C", 0.3333, 0.5, 0.2471], ["C", 0.5, 0.8333, 0.2471], ["C", 0.5, 0.3333, 0.2471], ["C", 0.6667, 0.6667, 0.2471], ["C", 0.8333, 0.0, 0.2471], ["C", 0.6667, 0.1667, 0.2471], ["C", 0.8333, 0.5, 0.2471], ["C", 0.0, 0.8333, 0.2471], ["C", 0.0, 0.3333, 0.2471], ["H", 0.1667, 0.6667, 0.2718], ["H", 0.3333, 0.0, 0.2718], ["H", 0.1667, 0.1667, 0.2718], ["H", 0.3333, 0.5, 0.2718], ["H", 0.5, 0.8333, 0.2718], ["H", 0.5, 0.3333, 0.2718], ["H", 0.6667, 0.6667, 0.2718], ["H", 0.8333, 0.0, 0.2718], ["H", 0.6667, 0.1667, 0.2718], ["H", 0.8333, 0.5, 0.2718], ["H", 0.0, 0.8333, 0.2718], ["H", 0.0, 0.3333, 0.2718], ["O", 0.8509, 0.1554, 0.6719], ["N", 0.8169, 0.6472, 0.836], ["O", 0.1619, 0.9155, 0.7464], ["O", 0.1895, 0.3481, 0.6702], ["O", 0.983, 0.685, 0.9075], ["N", 0.1599, 0.3223, 0.9592], ["Hf", 0.6974, 0.715, 0.7047], ["Al", 0.6492, 0.9847, 0.9401], ["N", 0.7598, 0.9107, 0.7262], ["Hf", 0.8332, 0.5262, 0.704], ["O", 0.0747, 0.1657, 0.7806], ["N", 0.8084, 0.6674, 0.9594], ["Al", 0.2708, 0.8917, 0.8371], ["O", 0.1085, 0.4386, 0.7902], ["N", 0.3103, 0.6483, 0.9587], ["N", 0.6078, 0.3497, 0.7925], ["O", 0.8961, 0.9354, 0.8462], ["Al", 0.4859, 0.1621, 0.9455], ["O", 0.7528, 0.1434, 0.8503], ["Hf", 0.4266, 0.723, 0.8751], ["Hf", 0.9617, 0.2903, 0.9295], ["O", 0.8756, 0.4129, 0.8368], ["O", 0.4807, 0.4877, 0.6726], ["Al", 0.1931, 0.1814, 0.9417], ["Hf", 0.7848, 0.9819, 0.8828], ["Hf", 0.9511, 0.2927, 0.818], ["O", 0.1493, 0.0378, 0.9147], ["Hf", 0.6343, 0.2085, 0.7566], ["O", 0.6735, 0.8438, 0.6693], ["N", 0.291, 0.525, 0.849], ["Al", 0.4671, 0.2408, 0.8251], ["O", 0.2867, 0.7754, 0.8924], ["O", 0.4743, 0.1878, 0.7244], ["O", 0.9305, 0.904, 0.7884], ["O", 0.8499, 0.379, 0.9022], ["O", 0.4428, 0.0671, 0.8372], ["O", 0.3599, 0.1855, 0.672], ["N", 0.8089, 0.1942, 0.7842], ["O", 0.3781, 0.4149, 0.7691], ["Hf", 0.1945, 0.6891, 0.6953], ["Hf", 0.9329, 0.7776, 0.8702], ["Al", 0.5172, 0.334, 0.695], ["N", 0.187, 0.8584, 0.674], ["O", 0.9822, 0.4875, 0.9586], ["O", 0.9159, 0.5467, 0.7813], ["Hf", 0.9861, 0.846, 0.9384], ["O", 0.2974, 0.1607, 0.8], ["Al", 0.273, 0.0778, 0.8848], ["O", 0.1914, 0.4917, 0.7203], ["O", 0.3435, 0.2508, 0.861], ["O", 0.4955, 0.5256, 0.9611], ["O", 0.5815, 0.888, 0.9035], ["O", 0.9957, 0.5285, 0.6715], ["Al", 0.2506, 0.2282, 0.7654], ["Hf", 0.2053, 0.3478, 0.8759], ["O", 0.0776, 0.2189, 0.8386], ["O", 0.608, 0.3316, 0.8591], ["Hf", 0.3333, 0.5456, 0.8025], ["Hf", 0.0883, 0.0473, 0.82], ["O", 0.3341, 0.1658, 0.9636], ["Al", 0.7563, 0.3046, 0.8671], ["O", 0.5118, 0.0149, 0.9603], ["O", 0.8833, 0.727, 0.7227], ["O", 0.8049, 0.6563, 0.6694], ["N", 0.152, 0.9418, 0.8568], ["O", 0.4941, 0.6637, 0.7209], ["O", 0.011, 0.0131, 0.6709], ["Al", 0.4956, 0.3451, 0.8905], ["O", 0.4446, 0.1618, 0.9062], ["Hf", 0.9557, 0.7403, 0.7653], ["O", 0.5307, 0.5976, 0.8122], ["Hf", 0.5448, 0.85, 0.7458], ["O", 0.8232, 0.1527, 0.9649], ["N", 0.8163, 0.8226, 0.9049], ["O", 0.3489, 0.8542, 0.7239], ["Hf", 0.0587, 0.1827, 0.697], ["N", 0.3323, 0.6573, 0.67], ["O", 0.3566, 0.7037, 0.7729], ["Al", 0.3478, 0.5314, 0.6952], ["O", 0.6269, 0.8481, 0.8478], ["O", 0.6397, 0.0551, 0.7269], ["O", 0.9659, 0.2206, 0.7322], ["O", 0.0397, 0.6194, 0.7309], ["O", 0.3263, 0.3339, 0.9135], ["Hf", 0.7295, 0.7603, 0.8153], ["N", 0.4929, 0.0077, 0.7781], ["Hf", 0.7946, 0.4891, 0.9338], ["Hf", 0.2821, 0.0163, 0.7081], ["O", 0.6614, 0.8397, 0.9604], ["O", 0.6679, 0.8979, 0.7868], ["O", 0.0126, 0.1888, 0.8967], ["O", 0.2071, 0.1698, 0.725], ["O", 0.5404, 0.0084, 0.6704], ["Hf", 0.2917, 0.8533, 0.7705], ["O", 0.6704, 0.3565, 0.6715], ["O", 0.1512, 0.8271, 0.8034], ["O", 0.6395, 0.4997, 0.9094], ["O", 0.8104, 0.3564, 0.7301], ["N", 0.6265, 0.4841, 0.7227], ["Hf", 0.5836, 0.9922, 0.8202], ["N", 0.6499, 0.3195, 0.9598], ["O", 0.0214, 0.0233, 0.964], ["N", 0.1503, 0.8187, 0.9588], ["O", 0.3822, 0.8126, 0.8316], ["O", 0.7686, 0.1194, 0.9134], ["Al", 0.5771, 0.4791, 0.7656], ["Hf", 0.1747, 0.6753, 0.9302], ["Al", 0.6404, 0.664, 0.9306], ["O", 0.1622, 0.4694, 0.9099], ["Al", 0.7884, 0.4885, 0.8126], ["O", 0.7317, 0.6556, 0.774], ["Hf", 0.8663, 0.0492, 0.763], ["Al", 0.3269, 0.4969, 0.9385], ["O", 0.4697, 0.6144, 0.9088], ["Hf", 0.0127, 0.4267, 0.7487], ["Al", 0.6906, 0.0114, 0.6906]]}, "structure_after_r2scan": {"lattice_angstrom": [[9.228, 5.328, 0.0], [-9.228, 5.328, 0.0], [0.0, 0.0, 43.315]], "sites_fractional": [["Si", 0.0004, 0.5048, 0.633], ["Si", 0.1711, 0.84, 0.6344], ["Si", 0.0049, 0.0037, 0.634], ["Si", 0.176, 0.3377, 0.6306], ["Si", 0.3344, 0.6669, 0.632], ["Si", 0.3395, 0.1689, 0.6336], ["Si", 0.4997, 0.5024, 0.6325], ["Si", 0.668, 0.8331, 0.6312], ["Si", 0.51, 1.0, 0.6341], ["Si", 0.6694, 0.335, 0.6329], ["Si", 0.8301, 0.6649, 0.6326], ["Si", 0.8393, 0.1666, 0.634], ["C", 0.1673, 0.6705, 0.6185], ["C", 0.3405, 0.0033, 0.6197], ["C", 0.1716, 0.1674, 0.6183], ["C", 0.337, 0.5025, 0.6165], ["C", 0.5019, 0.8332, 0.6175], ["C", 0.5029, 0.3358, 0.6189], ["C", 0.6666, 0.6665, 0.6177], ["C", 0.8373, 0.0014, 0.6184], ["C", 0.6733, 0.1701, 0.6192], ["C", 0.8338, 0.5006, 0.6181], ["C", 0.0005, 0.8344, 0.62], ["C", 0.0043, 0.3364, 0.62], ["Si", 0.1665, 0.6677, 0.5749], ["Si", 0.3348, 0.0004, 0.5754], ["Si", 0.1677, 0.1662, 0.5746], ["Si", 0.3343, 0.5006, 0.5739], ["Si", 0.4999, 0.8332, 0.5745], ["Si", 0.5002, 0.3336, 0.5748], ["Si", 0.6661, 0.6663, 0.5743], ["Si", 0.8341, 0.0003, 0.5748], ["Si", 0.6679, 0.1671, 0.5751], ["Si", 0.8333, 0.5, 0.5746], ["Si", 0.9999, 0.8335, 0.5754], ["Si", 0.0002, 0.3337, 0.5751], ["C", 0.1667, 0.5, 0.5601], ["C", 0.3333, 0.8333, 0.5601], ["C", 0.1667, 1.0, 0.5601], ["C", 0.3333, 0.3333, 0.5601], ["C", 0.5, 0.6667, 0.5601], ["C", 0.5, 0.1667, 0.5601], ["C", 0.6667, 0.5, 0.5601], ["C", 0.8333, 0.8333, 0.5601], ["C", 0.6667, 1.0, 0.5601], ["C", 0.8333, 0.3333, 0.5601], ["C", 0.0, 0.6667, 0.5601], ["C", 0.0, 0.1667, 0.5601], ["Si", 0.1667, 0.5, 0.5164], ["Si", 0.3333, 0.8333, 0.5164], ["Si", 0.1667, 1.0, 0.5164], ["Si", 0.3333, 0.3333, 0.5164], ["Si", 0.5, 0.6667, 0.5164], ["Si", 0.5, 0.1667, 0.5164], ["Si", 0.6667, 0.5, 0.5164], ["Si", 0.8333, 0.8333, 0.5164], ["Si", 0.6667, 1.0, 0.5164], ["Si", 0.8333, 0.3333, 0.5164], ["Si", 0.0, 0.6667, 0.5164], ["Si", 0.0, 0.1667, 0.5164], ["C", 0.1667, 0.6667, 0.5019], ["C", 0.3333, 0.0, 0.5019], ["C", 0.1667, 0.1667, 0.5019], ["C", 0.3333, 0.5, 0.5019], ["C", 0.5, 0.8333, 0.5019], ["C", 0.5, 0.3333, 0.5019], ["C", 0.6667, 0.6667, 0.5019], ["C", 0.8333, 0.0, 0.5019], ["C", 0.6667, 0.1667, 0.5019], ["C", 0.8333, 0.5, 0.5019], ["C", 0.0, 0.8333, 0.5019], ["C", 0.0, 0.3333, 0.5019], ["Si", 0.1667, 0.6667, 0.4583], ["Si", 0.3333, 0.0, 0.4583], ["Si", 0.1667, 0.1667, 0.4583], ["Si", 0.3333, 0.5, 0.4583], ["Si", 0.5, 0.8333, 0.4583], ["Si", 0.5, 0.3333, 0.4583], ["Si", 0.6667, 0.6667, 0.4583], ["Si", 0.8333, 0.0, 0.4583], ["Si", 0.6667, 0.1667, 0.4583], ["Si", 0.8333, 0.5, 0.4583], ["Si", 0.0, 0.8333, 0.4583], ["Si", 0.0, 0.3333, 0.4583], ["C", 1.0, 0.5, 0.4439], ["C", 0.1667, 0.8333, 0.4439], ["C", 0.0, 0.0, 0.4439], ["C", 0.1667, 0.3333, 0.4439], ["C", 0.3333, 0.6667, 0.4439], ["C", 0.3333, 0.1667, 0.4439], ["C", 0.5, 0.5, 0.4439], ["C", 0.6667, 0.8333, 0.4439], ["C", 0.5, 1.0, 0.4439], ["C", 0.6667, 0.3333, 0.4439], ["C", 0.8333, 0.6667, 0.4439], ["C", 0.8333, 0.1667, 0.4439], ["Si", 1.0, 0.5, 0.4002], ["Si", 0.1667, 0.8333, 0.4002], ["Si", 0.0, 0.0, 0.4002], ["Si", 0.1667, 0.3333, 0.4002], ["Si", 0.3333, 0.6667, 0.4002], ["Si", 0.3333, 0.1667, 0.4002], ["Si", 0.5, 0.5, 0.4002], ["Si", 0.6667, 0.8333, 0.4002], ["Si", 0.5, 1.0, 0.4002], ["Si", 0.6667, 0.3333, 0.4002], ["Si", 0.8333, 0.6667, 0.4002], ["Si", 0.8333, 0.1667, 0.4002], ["C", 0.1667, 0.6667, 0.3856], ["C", 0.3333, 0.0, 0.3856], ["C", 0.1667, 0.1667, 0.3856], ["C", 0.3333, 0.5, 0.3856], ["C", 0.5, 0.8333, 0.3856], ["C", 0.5, 0.3333, 0.3856], ["C", 0.6667, 0.6667, 0.3856], ["C", 0.8333, 0.0, 0.3856], ["C", 0.6667, 0.1667, 0.3856], ["C", 0.8333, 0.5, 0.3856], ["C", 0.0, 0.8333, 0.3856], ["C", 0.0, 0.3333, 0.3856], ["H", 0.1667, 0.6667, 0.3609], ["H", 0.3333, 0.0, 0.3609], ["H", 0.1667, 0.1667, 0.3609], ["H", 0.3333, 0.5, 0.3609], ["H", 0.5, 0.8333, 0.3609], ["H", 0.5, 0.3333, 0.3609], ["H", 0.6667, 0.6667, 0.3609], ["H", 0.8333, 0.0, 0.3609], ["H", 0.6667, 0.1667, 0.3609], ["H", 0.8333, 0.5, 0.3609], ["H", 0.0, 0.8333, 0.3609], ["H", 0.0, 0.3333, 0.3609], ["Si", 0.996, 0.4962, 0.9986], ["Si", 0.1621, 0.8265, 0.9971], ["Si", 0.9992, 0.0012, 0.002], ["Si", 0.1625, 0.3294, 0.9989], ["Si", 0.3261, 0.6607, 0.9964], ["Si", 0.3305, 0.1648, 0.0026], ["Si", 0.4956, 0.5018, 0.9985], ["Si", 0.6625, 0.8315, 0.9991], ["Si", 0.4987, 0.9968, 0.0008], ["Si", 0.6608, 0.3276, 0.9997], ["Si", 0.8233, 0.6621, 0.9989], ["Si", 0.8328, 0.1665, 0.0031], ["C", 0.1625, 0.6628, 0.0131], ["C", 0.3305, 0.9958, 0.0136], ["C", 0.1652, 0.1658, 0.0156], ["C", 0.3292, 0.4977, 0.0135], ["C", 0.495, 0.8292, 0.0131], ["C", 0.4973, 0.3344, 0.0142], ["C", 0.6616, 0.6657, 0.0141], ["C", 0.83, 0.9964, 0.0149], ["C", 0.6627, 0.1633, 0.0154], ["C", 0.8297, 0.4971, 0.0131], ["C", 0.996, 0.8298, 0.0133], ["C", 0.9999, 0.3347, 0.015], ["Si", 0.1658, 0.6656, 0.0572], ["Si", 0.3325, 0.9984, 0.0579], ["Si", 0.1667, 0.1672, 0.0587], ["Si", 0.3324, 0.4997, 0.0573], ["Si", 0.4987, 0.832, 0.0575], ["Si", 0.4997, 0.3343, 0.058], ["Si", 0.6656, 0.6666, 0.0578], ["Si", 0.8323, 0.9985, 0.0584], ["Si", 0.6656, 0.1661, 0.0585], ["Si", 0.833, 0.4995, 0.0575], ["Si", 0.9993, 0.832, 0.0575], ["Si", 0.0011, 0.3349, 0.0582], ["C", 0.1667, 0.5, 0.0725], ["C", 0.3333, 0.8333, 0.0725], ["C", 0.1667, 1.0, 0.0725], ["C", 0.3333, 0.3333, 0.0725], ["C", 0.5, 0.6667, 0.0725], ["C", 0.5, 0.1667, 0.0725], ["C", 0.6667, 0.5, 0.0725], ["C", 0.8333, 0.8333, 0.0725], ["C", 0.6667, 1.0, 0.0725], ["C", 0.8333, 0.3333, 0.0725], ["C", 0.0, 0.6667, 0.0725], ["C", 0.0, 0.1667, 0.0725], ["Si", 0.1667, 0.5, 0.1163], ["Si", 0.3333, 0.8333, 0.1163], ["Si", 0.1667, 1.0, 0.1163], ["Si", 0.3333, 0.3333, 0.1163], ["Si", 0.5, 0.6667, 0.1163], ["Si", 0.5, 0.1667, 0.1163], ["Si", 0.6667, 0.5, 0.1163], ["Si", 0.8333, 0.8333, 0.1163], ["Si", 0.6667, 1.0, 0.1163], ["Si", 0.8333, 0.3333, 0.1163], ["Si", 0.0, 0.6667, 0.1163], ["Si", 0.0, 0.1667, 0.1163], ["C", 0.1667, 0.6667, 0.1308], ["C", 0.3333, 0.0, 0.1308], ["C", 0.1667, 0.1667, 0.1308], ["C", 0.3333, 0.5, 0.1308], ["C", 0.5, 0.8333, 0.1308], ["C", 0.5, 0.3333, 0.1308], ["C", 0.6667, 0.6667, 0.1308], ["C", 0.8333, 0.0, 0.1308], ["C", 0.6667, 0.1667, 0.1308], ["C", 0.8333, 0.5, 0.1308], ["C", 0.0, 0.8333, 0.1308], ["C", 0.0, 0.3333, 0.1308], ["Si", 0.1667, 0.6667, 0.1744], ["Si", 0.3333, 0.0, 0.1744], ["Si", 0.1667, 0.1667, 0.1744], ["Si", 0.3333, 0.5, 0.1744], ["Si", 0.5, 0.8333, 0.1744], ["Si", 0.5, 0.3333, 0.1744], ["Si", 0.6667, 0.6667, 0.1744], ["Si", 0.8333, 0.0, 0.1744], ["Si", 0.6667, 0.1667, 0.1744], ["Si", 0.8333, 0.5, 0.1744], ["Si", 0.0, 0.8333, 0.1744], ["Si", 0.0, 0.3333, 0.1744], ["C", 1.0, 0.5, 0.1888], ["C", 0.1667, 0.8333, 0.1888], ["C", 0.0, 0.0, 0.1888], ["C", 0.1667, 0.3333, 0.1888], ["C", 0.3333, 0.6667, 0.1888], ["C", 0.3333, 0.1667, 0.1888], ["C", 0.5, 0.5, 0.1888], ["C", 0.6667, 0.8333, 0.1888], ["C", 0.5, 1.0, 0.1888], ["C", 0.6667, 0.3333, 0.1888], ["C", 0.8333, 0.6667, 0.1888], ["C", 0.8333, 0.1667, 0.1888], ["Si", 1.0, 0.5, 0.2325], ["Si", 0.1667, 0.8333, 0.2325], ["Si", 0.0, 0.0, 0.2325], ["Si", 0.1667, 0.3333, 0.2325], ["Si", 0.3333, 0.6667, 0.2325], ["Si", 0.3333, 0.1667, 0.2325], ["Si", 0.5, 0.5, 0.2325], ["Si", 0.6667, 0.8333, 0.2325], ["Si", 0.5, 1.0, 0.2325], ["Si", 0.6667, 0.3333, 0.2325], ["Si", 0.8333, 0.6667, 0.2325], ["Si", 0.8333, 0.1667, 0.2325], ["C", 0.1667, 0.6667, 0.2471], ["C", 0.3333, 0.0, 0.2471], ["C", 0.1667, 0.1667, 0.2471], ["C", 0.3333, 0.5, 0.2471], ["C", 0.5, 0.8333, 0.2471], ["C", 0.5, 0.3333, 0.2471], ["C", 0.6667, 0.6667, 0.2471], ["C", 0.8333, 0.0, 0.2471], ["C", 0.6667, 0.1667, 0.2471], ["C", 0.8333, 0.5, 0.2471], ["C", 0.0, 0.8333, 0.2471], ["C", 0.0, 0.3333, 0.2471], ["H", 0.1667, 0.6667, 0.2718], ["H", 0.3333, 0.0, 0.2718], ["H", 0.1667, 0.1667, 0.2718], ["H", 0.3333, 0.5, 0.2718], ["H", 0.5, 0.8333, 0.2718], ["H", 0.5, 0.3333, 0.2718], ["H", 0.6667, 0.6667, 0.2718], ["H", 0.8333, 0.0, 0.2718], ["H", 0.6667, 0.1667, 0.2718], ["H", 0.8333, 0.5, 0.2718], ["H", 0.0, 0.8333, 0.2718], ["H", 0.0, 0.3333, 0.2718], ["O", 0.8505, 0.1515, 0.6727], ["N", 0.8035, 0.6235, 0.8361], ["O", 0.1377, 0.8884, 0.7476], ["O", 0.2007, 0.3445, 0.6686], ["O", 0.9802, 0.6715, 0.9079], ["N", 0.1605, 0.3169, 0.9591], ["Hf", 0.6773, 0.6869, 0.704], ["Al", 0.6122, 0.9463, 0.9376], ["N", 0.7389, 0.8804, 0.7262], ["Hf", 0.8259, 0.5056, 0.7044], ["O", 0.0567, 0.1375, 0.7817], ["N", 0.8046, 0.658, 0.959], ["Al", 0.2606, 0.8482, 0.8436], ["O", 0.0934, 0.4111, 0.7899], ["N", 0.3114, 0.6471, 0.9569], ["N", 0.5953, 0.3215, 0.7933], ["O", 0.883, 0.9066, 0.8463], ["Al", 0.4836, 0.1554, 0.9459], ["O", 0.7515, 0.1286, 0.8526], ["Hf", 0.4243, 0.6929, 0.8692], ["Hf", 0.9532, 0.2778, 0.9301], ["O", 0.8701, 0.3915, 0.8365], ["O", 0.4883, 0.5031, 0.6713], ["Al", 0.1919, 0.1744, 0.942], ["Hf", 0.7753, 0.9675, 0.8833], ["Hf", 0.9467, 0.2652, 0.8196], ["O", 0.1425, 0.0313, 0.9146], ["Hf", 0.6211, 0.1836, 0.757], ["O", 0.6733, 0.8348, 0.6692], ["N", 0.241, 0.4883, 0.8485], ["Al", 0.4538, 0.2094, 0.8258], ["O", 0.2751, 0.7568, 0.883], ["O", 0.4611, 0.1601, 0.7249], ["O", 0.9065, 0.8769, 0.7886], ["O", 0.8376, 0.3586, 0.903], ["O", 0.4321, 0.0329, 0.8383], ["O", 0.3557, 0.1779, 0.6725], ["N", 0.7826, 0.1522, 0.7889], ["O", 0.3719, 0.4034, 0.7743], ["Hf", 0.186, 0.6866, 0.6945], ["Hf", 0.9205, 0.7553, 0.8706], ["Al", 0.5117, 0.3031, 0.6961], ["N", 0.1796, 0.8525, 0.6742], ["O", 0.9831, 0.4855, 0.9584], ["O", 0.9019, 0.5262, 0.7815], ["Hf", 0.9842, 0.8382, 0.9387], ["O", 0.2867, 0.1377, 0.8005], ["Al", 0.2653, 0.0607, 0.8851], ["O", 0.171, 0.4307, 0.7187], ["O", 0.3383, 0.2312, 0.8609], ["O", 0.4928, 0.5203, 0.9602], ["O", 0.5599, 0.8644, 0.9008], ["O", 0.9892, 0.5192, 0.6712], ["Al", 0.2377, 0.217, 0.7686], ["Hf", 0.1907, 0.3201, 0.8755], ["O", 0.0679, 0.1829, 0.8392], ["O", 0.6001, 0.3079, 0.8587], ["Hf", 0.3162, 0.5399, 0.8041], ["Hf", 0.0775, 0.0088, 0.8195], ["O", 0.332, 0.1596, 0.9638], ["Al", 0.7518, 0.2882, 0.8673], ["O", 0.5056, 0.0058, 0.9605], ["O", 0.8602, 0.6926, 0.7254], ["O", 0.8016, 0.6442, 0.6702], ["N", 0.1425, 0.918, 0.8587], ["O", 0.4752, 0.6385, 0.7208], ["O", 0.0234, 0.0276, 0.6719], ["Al", 0.4901, 0.3279, 0.89], ["O", 0.438, 0.1468, 0.9068], ["Hf", 0.9357, 0.7181, 0.7677], ["O", 0.5, 0.5965, 0.827], ["Hf", 0.5239, 0.8265, 0.7446], ["O", 0.8392, 0.1704, 0.9665], ["N", 0.8046, 0.8021, 0.9048], ["O", 0.3318, 0.8449, 0.7245], ["Hf", 0.0648, 0.1967, 0.6992], ["N", 0.3204, 0.6481, 0.6705], ["O", 0.3252, 0.6735, 0.7685], ["Al", 0.338, 0.5143, 0.6929], ["O", 0.6244, 0.848, 0.8472], ["O", 0.6361, 0.0377, 0.7277], ["O", 0.9437, 0.1928, 0.7341], ["O", 0.0354, 0.5934, 0.7297], ["O", 0.3211, 0.3211, 0.9132], ["Hf", 0.7095, 0.7356, 0.8175], ["N", 0.4777, 0.9864, 0.7773], ["Hf", 0.7926, 0.4786, 0.9346], ["Hf", 0.2605, 0.0022, 0.7101], ["O", 0.6543, 0.8334, 0.9606], ["O", 0.6402, 0.8605, 0.7858], ["O", 0.9968, 0.1754, 0.896], ["O", 0.2014, 0.1619, 0.7275], ["O", 0.5439, 0.0005, 0.6706], ["Hf", 0.2744, 0.8322, 0.7728], ["O", 0.6658, 0.3426, 0.6716], ["O", 0.1326, 0.8136, 0.8056], ["O", 0.6362, 0.4824, 0.9086], ["O", 0.8018, 0.3368, 0.7313], ["N", 0.6095, 0.456, 0.7228], ["Hf", 0.5848, 0.9841, 0.8183], ["N", 0.6467, 0.3125, 0.9603], ["O", 0.0194, 0.016, 0.9639], ["N", 0.1495, 0.8097, 0.9574], ["O", 0.3649, 0.7732, 0.8249], ["O", 0.7556, 0.0888, 0.917], ["Al", 0.5617, 0.448, 0.7656], ["Hf", 0.1735, 0.6653, 0.9274], ["Al", 0.6352, 0.6451, 0.9291], ["O", 0.157, 0.4593, 0.9105], ["Al", 0.7763, 0.4625, 0.8134], ["O", 0.6981, 0.6234, 0.7774], ["Hf", 0.845, 0.0181, 0.7633], ["Al", 0.3211, 0.4869, 0.9372], ["O", 0.464, 0.5958, 0.9059], ["Hf", 0.0064, 0.4058, 0.7483], ["Al", 0.6913, 0.9973, 0.6912]]}, "definitions": "The barrier for holes is the channel's valence edge less the insulator's, and that for electrons is the insulator's conduction edge less the channel's. By our own rule, the glass's valence edge passes over one filled level for every 20 anions, which in oxides usually puts it 0.2 to 0.7 eV under the highest, and with nitrogen can put it further. Its conduction edge passes over up to as many empty levels that are spread over fewer than ten atoms.", "run_times": ["r²SCAN and HSE06 on the channel's crystal (8 atoms): 8 s on 16 vCPUs (Intel Xeon).", "melt, quench and vibrations of the glass with PET-MAD, 6 runs (111 atoms): 2,793 to 2,860 s each on 4 vCPUs (AMD EPYC).", "r²SCAN relaxation of the glass in the DFT code, 6 runs (111 atoms): 184 to 657 s each on 16 vCPUs (Intel Xeon).", "levels of the glass in the DFT code, once with HSE06 and twice with dielectric-dependent PBE0, 6 runs (111 atoms): 548 to 743 s each on 16 vCPUs (Intel Xeon).", "melt and quench of the insulator on the channel with PET-MAD, 10 runs (284 atoms): 650 to 2,319 s each on 16 vCPUs (AMD EPYC, Intel Xeon).", "r²SCAN relaxation of the stack in the DFT code, 10 runs (380 atoms): 240 to 732 s each on 16 vCPUs (Intel Xeon)."]}